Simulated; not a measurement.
{"material": "amorphous Zn₅₉In₄₁ oxide", "family": "amorphous oxide semiconductors", "design": {"base": "In", "second": "Zn", "second_percent": 59, "third": null, "third_percent": 0, "fourth": null, "fourth_percent": 0}, "nominal_atomic_percent": {"In": 18.59, "O": 54.65, "Zn": 26.76}, "method": "One cell of this glass, which learned potentials quenched from the melt and DFT then relaxed. One cell's values scatter about the glass's. Springs kept the hot anions from pairing. So fast a quench leaves more disorder than a real glass has, and the composition may really crystallise or unmix. VASP then calculated the cells in r²SCAN+rVV10 at one k-point, without spin. A cell counts as relaxed if no force is over 0.15 eV/Å. A learned potential proposes how the ions follow a strain or a field, and directions in which it slides are pinned. That can leave one cell's modulus a fifth too high. The moduli are Voigt's averages, an upper bound. Neighbours are counted within 1.32 times the cation's usual distance to its three nearest anions, and their means are over the cations. The mean bond length averages each kind of bond's median. The formation energy is from the elements' crystals and molecules, whose runs had their own cutoff and k-meshes, with no correction. The electrons' responses are plain r²SCAN's. ε∞ is from our DFT code, by perturbation theory on a 3×3×3 mesh, with the cells as VASP had relaxed them. The ions' part of κ is VASP's, with Born charges from a finite field at one k-point. The spectrum is VASP's, of independent electrons on a 3×3×3 mesh, with the empty bands raised by HSE06's shift. Tauc's line is fitted where α is 30,000 to 200,000 per cm, and no gap is given where it ends well below the cells' lowest transitions. The index is at 633 nm, from our DFT code's ε∞, with that spectrum's dispersion.", "check_against_measurements": {"summary": "Against measurements on dense films and bulk glasses of oxides and oxynitrides, this method's mean error, and its root-mean-square error in a change, were: density 1% low and 5% (45 cases); Young's modulus 18% low and 21% (29 cases); index 1% high and 3% (34 cases); dielectric constant κ 3% low and 37% (76 cases); Tauc gap 13% low and 23% (31 cases, and 1 with no value). Over amorphous materials of all sorts, they were 1% high and 2% for 50 bond lengths, and 1% high and 13% for 53 coordination numbers. No formation energy or thermal conductivity was compared. Those cases had ε∞ from VASP's finite field at one k-point, so the index and κ with our DFT code's ε∞ haven't been compared with measurements.", "properties": {"density": {"bar": "met", "least_change_taken_as_resolved": "12%"}, "Young's modulus": {"bar": "missed, with an error in a change of 21% (23% among films), against a bar of 11% and 64% for predicting no change", "least_change_taken_as_resolved": "26%"}, "refractive index": {"bar": "missed, with an error in a change of 4.1% among films, against a bar of 3.5% and 19% for predicting no change", "least_change_taken_as_resolved": "7%"}, "dielectric constant κ": {"bar": "missed, with an error in a change of 37% (45% among films), against a bar of 15% and 90% for predicting no change", "least_change_taken_as_resolved": "57%"}, "mean bond length": {"bar": "missed, with an error in a change of 2.7% among films, against a bar of 2% and 22% for predicting no change", "least_change_taken_as_resolved": "4%"}, "mean coordination number": {"bar": "missed, with an error in a change of 13% (15% among films), against a bar of 10% and 69% for predicting no change", "least_change_taken_as_resolved": "17%"}}}, "atoms_in_the_cell": {"In": 18, "O": 53, "Zn": 26}, "density_g_per_cm3": 6.205, "youngs_modulus_gpa": 103.536, "mean_coordination": 4.773, "mean_bond_length_angstrom": 2.061, "formation_energy_ev_per_atom": -1.633, "static_dielectric_constant": 15.62, "refractive_index": 2.231, "bulk_modulus_gpa": 103.132, "shear_modulus_gpa": 38.845, "electronic_dielectric_constant": 4.528, "hse06_gap_between_levels_at_gamma_ev": 2.109, "failures": [], "structure_from_the_learned_potential": {"cubic_cell_side_angstrom": 10.785, "positions_angstrom": {"In": [[3.186, 9.987, 1.251], [7.583, 10.336, 9.219], [0.119, 2.148, 5.427], [8.234, 1.519, 3.504], [0.299, 0.038, 2.43], [10.193, 4.105, 2.616], [7.334, 4.208, 5.328], [0.622, 10.752, 9.053], [6.078, 9.127, 3.864], [6.611, 2.91, 8.727], [2.031, 2.513, 0.469], [9.909, 5.258, 7.704], [3.042, 5.402, 8.146], [1.28, 5.581, 4.855], [8.368, 6.835, 2.871], [4.123, 8.488, 6.846], [9.377, 1.633, 10.736], [4.667, 5.977, 4.134]], "O": [[8.043, 8.353, 4.753], [10.485, 6.195, 3.329], [4.932, 5.448, 2.106], [9.205, 0.883, 5.525], [3.401, 3.172, 2.108], [3.686, 1.789, 5.207], [10.382, 10.299, 0.377], [3.117, 5.153, 6.018], [7.008, 2.531, 6.673], [7.863, 5.462, 7.013], [9.217, 0.618, 8.649], [1.603, 9.062, 2.547], [6.856, 8.458, 2.103], [1.167, 4.666, 8.647], [8.423, 3.25, 9.714], [9.238, 7.782, 1.116], [6.947, 6.082, 4.316], [5.941, 3.095, 0.08], [4.912, 10.699, 0.22], [10.144, 3.261, 7.062], [6.593, 5.841, 10.174], [2.206, 9.06, 5.891], [0.493, 1.938, 9.947], [6.11, 0.864, 8.577], [2.058, 0.92, 1.743], [9.701, 6.117, 9.558], [2.471, 10.035, 9.903], [4.562, 7.965, 4.768], [7.106, 8.529, 9.851], [0.993, 3.609, 4.147], [6.517, 0.133, 4.894], [7.726, 0.373, 0.427], [2.819, 7.464, 8.157], [4.095, 8.063, 0.571], [3.217, 2.207, 9.524], [0.019, 8.836, 8.574], [3.463, 5.33, 10.328], [0.242, 6.463, 6.395], [5.351, 3.996, 4.569], [2.566, 6.298, 3.345], [8.912, 3.34, 4.303], [4.253, 10.153, 3.169], [9.109, 10.401, 3.101], [4.992, 4.242, 7.993], [8.418, 4.961, 1.84], [9.811, 2.059, 2.001], [1.196, 1.158, 7.234], [1.219, 0.782, 4.302], [6.292, 1.909, 2.712], [5.868, 7.452, 7.249], [1.024, 4.309, 1.115], [4.17, 10.546, 7.22], [1.233, 7.19, 0.287]], "Zn": [[4.024, 0.39, 9.194], [6.276, 5.908, 8.276], [2.51, 0.296, 6.062], [0.942, 7.254, 2.223], [5.325, 3.594, 2.475], [4.98, 6.338, 0.394], [6.045, 1.291, 0.841], [2.847, 5.082, 1.768], [7.293, 7.133, 6.001], [1.03, 8.053, 7.166], [2.654, 8.027, 10.012], [5.826, 8.941, 0.47], [7.558, 4.352, 0.31], [5.8, 0.743, 6.602], [10.554, 8.343, 10.462], [0.56, 5.463, 10.395], [4.316, 3.665, 10.045], [4.172, 3.485, 6.032], [4.962, 1.05, 3.92], [1.049, 2.794, 8.267], [2.825, 8.925, 4.051], [8.889, 9.93, 5.054], [8.793, 1.819, 7.216], [8.203, 7.001, 10.355], [2.437, 2.17, 3.508], [8.516, 9.589, 1.387]]}}, "structure_relaxed_by_dft": {"cubic_cell_side_angstrom": 10.729, "positions_angstrom": {"In": [[3.145, 9.924, 1.243], [7.559, 10.245, 9.167], [0.12, 2.162, 5.399], [8.16, 1.465, 3.52], [0.286, 0.053, 2.39], [10.122, 4.084, 2.613], [7.308, 4.175, 5.337], [0.613, 10.721, 8.983], [6.071, 9.074, 3.846], [6.577, 2.887, 8.678], [2.016, 2.542, 0.466], [9.858, 5.225, 7.702], [3.049, 5.388, 8.094], [1.267, 5.599, 4.813], [8.308, 6.809, 2.953], [4.108, 8.466, 6.796], [9.32, 1.644, 10.664], [4.655, 5.908, 4.179]], "O": [[8.055, 8.279, 4.76], [10.412, 6.156, 3.352], [4.924, 5.431, 2.141], [9.173, 0.865, 5.497], [3.357, 3.219, 2.081], [3.62, 1.768, 5.125], [10.313, 10.222, 0.318], [3.116, 5.13, 5.976], [6.959, 2.499, 6.633], [7.813, 5.424, 7.04], [9.16, 0.631, 8.61], [1.534, 9.008, 2.488], [6.862, 8.359, 2.107], [1.176, 4.648, 8.585], [8.377, 3.286, 9.659], [9.335, 7.71, 1.234], [6.904, 6.036, 4.372], [5.893, 3.041, 0.061], [4.868, 10.624, 0.199], [10.086, 3.256, 7.024], [6.556, 5.793, 10.183], [2.208, 8.955, 5.772], [0.49, 1.964, 9.891], [6.086, 0.828, 8.533], [2.055, 0.93, 1.711], [9.711, 6.199, 9.514], [2.447, 9.994, 9.818], [4.622, 7.897, 4.789], [7.228, 8.46, 9.944], [1.001, 3.618, 4.118], [6.495, 0.153, 4.832], [7.684, 0.379, 0.42], [2.807, 7.436, 8.084], [4.084, 8.025, 0.579], [3.173, 2.228, 9.425], [10.672, 8.861, 8.384], [3.415, 5.33, 10.285], [0.212, 6.42, 6.364], [5.335, 3.928, 4.569], [2.619, 6.392, 3.407], [8.858, 3.308, 4.277], [4.236, 10.028, 3.131], [9.058, 10.314, 3.069], [4.976, 4.235, 7.968], [8.368, 4.988, 1.823], [9.752, 2.045, 1.988], [1.211, 1.147, 7.166], [1.165, 0.781, 4.257], [6.243, 1.895, 2.692], [5.881, 7.518, 7.327], [1.001, 4.326, 1.141], [4.136, 10.519, 7.133], [1.232, 7.191, 0.22]], "Zn": [[3.999, 0.395, 9.109], [6.258, 5.913, 8.292], [2.46, 0.243, 5.923], [0.57, 7.362, 2.061], [5.276, 3.57, 2.487], [4.949, 6.301, 0.434], [5.996, 1.252, 0.849], [2.79, 5.164, 1.805], [7.268, 7.118, 6.047], [1.015, 8.035, 7.06], [2.673, 7.997, 9.933], [5.816, 8.892, 0.485], [7.449, 4.256, 0.389], [5.791, 0.731, 6.553], [10.458, 8.239, 10.214], [0.62, 5.44, 10.332], [4.281, 3.67, 10.009], [4.117, 3.425, 5.999], [4.893, 1.007, 3.867], [1.138, 2.773, 8.211], [2.797, 8.573, 3.926], [8.955, 9.837, 5.027], [8.749, 1.808, 7.176], [8.195, 6.84, 10.5], [2.399, 2.178, 3.466], [8.509, 9.513, 1.328]]}}, "run_times": ["r²SCAN response to a field in our DFT code, 4 runs (97 atoms): 29 to 43 s each on one H100."]}